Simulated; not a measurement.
{"formula": "Ni2GaGeO6", "space_group": "R3", "property": "magnetic moments under pressure", "method": {"name": "r²SCAN+U (U = 2.4 eV on Ni), from cells of slightly less and more volume with the shape and atoms relaxed, at 0 K", "program": "dft", "known_error": "In our tests of r²SCAN on three strongly magnetic metals, the net moment's fall with pressure was within 12% of the measured one in two of them, but three times too small in YFe₂, and in 29 crystals whose d ln m/d ln V was 1 or more, another meta-GGA found no magnetic order in half, and typically differed by a factor of two in the rest."}, "notes": ["The remaining notes are on the crystal's structure and ground state.", "r²SCAN+U can choose the wrong magnetic order, or give one to a crystal that really has none."], "caution": "The crystal's structure or ground state is in some doubt; see the notes after the results.", "structure": {"cell": {"a": 4.948, "c": 13.408}, "sites": [["Ni", "3a", 0, 0, 0], ["Ni", "3a", 0, 0, 0.4912], ["Ga", "3a", 0, 0, 0.2045], ["Ge", "3a", 0, 0, 0.6947], ["O", "9b", 0.0415, 0.3499, 0.7604], ["O", "9b", 0.0331, 0.669, 0.2658]], "relaxed_in": "r²SCAN+U (U = 2.4 eV on Ni)", "starting_structure": "a calculated one from the Alexandria database"}, "values": {"log_moment_slope_with_log_volume": 0.41, "hydrostatic_bulk_modulus_GPa": 216}, "ground_state": {"method": "r²SCAN+U", "program": "dft", "energy_above_hull_meV_per_atom": 77, "magnetic_order": "ferromagnetic"}, "notes_on_the_results": {"notes": ["With 2% less and more volume (steps of 0.02 in ln V), and the shape and atoms relaxed, in the same magnetic order, the pressure changes by +4.53 and −4.10 GPa, which is a bulk modulus of 216 GPa. Each 1% of volume changes a by 0.31% and c by 0.39%.", "The integral of the spin density's size, which is 0.33 μB per atom, changes by −0.78% when squeezed and by +0.84% when stretched, so d ln m/d ln V is 0.41. The net moment doesn't change.", "The remaining notes are on the crystal's structure and ground state.", "The gap depends on the magnetic order: on the k-points of the final runs in r²SCAN+U, an order with opposed spins at +5.5 meV per Ni has a gap of about 0.8 eV, where the given order has none.", "A distortion to a lower symmetry strains the crystal by up to 2.4% and shifts atoms by up to 0.06 Å, which is averaged out in the structure that is given.", "The crystal comes out as a metal with its U, which suits insulators: a U favours moments, and an order of charges or orbitals that would open a gap can be missed."]}, "run_times": {"this_property": ["r²SCAN+U relaxation in a fixed cell, 9 runs (20 atoms, 480 k-points, spin-polarised): from 4.0 min (1 step) to 12 min (5 steps) on 16 vCPUs, summing to 65 min."]}}